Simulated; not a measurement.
{"formula": "NpSn2S4", "space_group": "Cmmm", "property": "Mössbauer parameters", "of": {"nucleus": "237Np"}, "method": {"name": "r²SCAN+rVV10", "program": "dft", "known_error": "In our tests its isomer shifts missed 6 measured ones by 6 mm/s on average, of a range of 92."}, "notes": ["The parameters are for atoms at rest. They are calculated with harder PAW data than usual. Velocities are for the γ ray of 59.54 keV. The coupling is eQVzz, for the ground level's tabulated quadrupole moment Q of +3886 mb (Stone, IAEA, INDC(NDS)-0833, 2021).", "The isomer shift is against NpAl₂, from the density at the nucleus by a straight line that is fitted to the measured shifts of 6 sites. So few sites, of which only one is in a metal, make the known error itself unsure. The one of Np(VI) was missed by 16 mm/s when it was left out of the fit. We haven't compared this nucleus's calculated couplings with measured ones.", "Spin–orbit coupling is left out, which can move the gradients at and beside Np and Sn. In our tests it moved some heavy elements' by next to nothing, and Bi's in Bi₂Se₃ by over half.", "The gradients are those of the magnetic state, whose order, uneven filling of the orbitals or slight distortion can give a site a gradient or an asymmetry that the structure's symmetry forbids.", "The remaining notes are on the crystal's structure and ground state.", "A partly filled 5f shell has several states in r²SCAN, and a calculation can end in one that is up to 0.1 eV per atom above the lowest, with another gap and another ranking of the magnetic orders.", "The ground state's moments on neptunium are the spins alone, without the orbital moments that spin–orbit coupling brings. The real moments on neptunium, and their order, may be quite different, or they may vanish.", "r²SCAN puts the filled 5f levels of neptunium too high and the empty ones too low, which can close a gap.", "r²SCAN+rVV10 can give a metal moments that are too large, or that the real one lacks, and can choose the wrong order."], "caution": "The crystal's structure or ground state is in some doubt; see the notes after the results.", "values": {"sites": {"Np": {"isomer_shift_mm_per_s": -3, "quadrupole_coupling_mm_per_s": null}}}, "structure": {"cell": {"a": 8.136, "b": 11.488, "c": 4.061}, "sites": [["Np", "2a", 0, 0, 0], ["Sn", "4f", 0.25, 0.25, 0.5], ["S", "4h", 0.2222, 0, 0.5], ["S", "4i", 0, 0.2352, 0]], "relaxed_in": "r²SCAN+rVV10", "starting_structure": "a calculated one from the Alexandria database"}, "ground_state": {"method": "r²SCAN+rVV10", "program": "dft", "energy_above_hull_meV_per_atom": 112, "magnetic_order": "antiferromagnetic", "kind_of_order_is_decided_in_this_method": false}, "notes_on_the_results": {"notes": ["At Np the calculation gives a quadrupole coupling eQVzz of −27.03 mm/s, from Vzz = −13.8 along c and η = 0.70, with Vzz in 10²¹ V/m².", "No quadrupole coupling is given as a value, since the f shell may be partly filled, and this calculation can't be relied on for which of its orbitals are filled.", "No hyperfine field is given, since at Np it usually comes mostly from the 5f electrons' orbital moment, which needs spin–orbit coupling.", "The remaining notes are on the crystal's structure and ground state.", "The ground state's bands, in r²SCAN+rVV10, touch or overlap only slightly, and that functional can close a real gap.", "Its orders lie further apart than couplings of spins could put them, mostly by their fillings of the 5f orbitals, so the order is in doubt."]}, "run_times": {"this_property": ["r²SCAN+rVV10 single point with electric field gradients, 2 runs (14 atoms, spin-polarised, 800 eV cutoff): 5.8 min (216 k-points) and 18 min (520 k-points) on 32 vCPUs (Intel Xeon)."]}}